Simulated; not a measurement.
{"formula": "Ca3ZnON2", "space_group": "P4/mmm", "property": "effective masses", "method": {"name": "r²SCAN without spin–orbit coupling or phonons, as the bare bands' conductivity masses, averaged over each edge's carriers at 300 K", "program": "The DFT code and BoltzTraP2 26.3.1"}, "notes": ["A carrier's mass is the harmonic mean over directions.", "The distance to the next band is the least at one k-point, among the states within 0.1 eV of the edge."], "caution": "Some of these results are doubtful; see the notes after them.", "values": {"electron_mass_mₑ": 1.1, "electron_masses_by_direction_mₑ": {"in the ab plane": 0.82, "along c": 3.2}, "electron_density_of_states_mass_mₑ": 2.1, "effective_density_of_conduction_states_at_300_K_per_cm3": 7.6e+19, "conduction_bottom_at": "R", "distance_to_the_next_conduction_band_eV": 2.82, "hole_mass_mₑ": 0.94, "hole_masses_by_direction_mₑ": {"in the ab plane": 0.7, "along c": 3.3}, "hole_density_of_states_mass_mₑ": 1.7, "effective_density_of_valence_states_at_300_K_per_cm3": 5.6e+19, "valence_top_at": "Z", "distance_to_the_next_valence_band_eV": 0.0}, "structure": {"cell": {"a": 3.526, "c": 8.598}, "sites": [["Ca", "1a", 0, 0, 0], ["Ca", "2h", 0.5, 0.5, 0.266], ["Zn", "1b", 0, 0, 0.5], ["O", "1c", 0.5, 0.5, 0], ["N", "2g", 0, 0, 0.2879]], "relaxed_in": "r²SCAN", "starting_structure": "a calculated one from the Alexandria database"}, "ground_state": {"method": "r²SCAN", "program": "dft", "energy_above_hull_meV_per_atom": 11, "magnetic_order": "none"}, "notes_on_the_results": {"notes": ["Two bands meet at the valence top.", "The gap of these bands, 0.84 eV, is well under HSE06's with spin–orbit coupling, 1.47, so their edges may be other states than the real ones, or have other shapes.", "The remaining notes are on the crystal's structure and ground state.", "At its size, the gap in r²SCAN is typically 20 to 40% too narrow, by our tests, and can be under half the real one."], "on_the_method": {"known_error": "These bands' gap is far from HSE06's, which our tests don't cover, and a light band's mass can then be off by a factor of two or more."}}, "run_times": {"this_property": ["r²SCAN single point with band energies, 4 runs (7 atoms, 196 k-points): from 8 s (bands at 60 k-points) to 14 s (bands at 173 k-points) on 4 vCPUs (AMD EPYC), summing to 43 s.", "r²SCAN single point with band energies, 2 runs (7 atoms, 196 k-points, bands at 320 k-points): 5 to 10 s each on 16 vCPUs (AMD EPYC).", "BoltzTraP2, band interpolation and Boltzmann transport (7 atoms, 3 bands, 503 irreducible k-points): 20 s on 4 vCPUs (AMD EPYC).", "Together these used 8.2 vCPU-minutes."]}}